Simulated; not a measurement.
{"formula": "Ba5Hf4S13", "space_group": "I4/mmm", "property": "refractive index and optical absorption", "method": {"name": "r²SCAN+rVV10 by independent particles, moved to HSE06's gap, without excitons, local fields, phonons or spin–orbit coupling", "program": "dft", "known_error": "In our tests on 54 crystals with direct gaps over 1.2 eV, it missed the refractive index measured below the gap by 3% on average, while Abbe numbers were about a quarter too high, and absorption near the edge was often only half the measured."}, "notes": ["The onsets share the error of HSE06's gap. In our tests on 150 semiconductors to which it gave 1 to 4 eV, HSE06 missed the measured gap by 0.3 eV on average, and was up to about 1 eV too narrow in ionic ones."], "caution": "Some of these results are doubtful; see the notes after them.", "values": {"refractive_index_at_long_wavelengths": 2.64, "electronic_permittivity": 6.98, "refractive_index_at_589_nm": 3.03, "refractive_index_at_589_nm_by_polarisation": {"across c": 3.04, "along c": 3.01}, "birefringence_at_long_wavelengths": 0.011, "birefringence_at_589_nm": 0.028, "abbe_number": null, "onset_of_direct_absorption_at_1_per_μm_eV": 2.02, "onset_above_band_gap_eV": 0.63, "onset_of_direct_absorption_at_10_per_μm_eV": 2.54, "direct_absorption_at_589_nm_per_μm": 1.6, "efficiency_of_an_ideal_solar_cell_0.5_μm_thick_by_direct_absorption_percent": 15.3}, "structure": {"cell": {"a": 4.965, "c": 45.407}, "sites": [["Ba", "2a", 0, 0, 0], ["Ba", "4e", 0, 0, 0.1072], ["Ba", "4e", 0, 0, 0.211], ["Hf", "4e", 0, 0, 0.3339], ["Hf", "4e", 0, 0, 0.4449], ["S", "2b", 0, 0, 0.5], ["S", "4e", 0, 0, 0.2792], ["S", "4e", 0, 0, 0.3903], ["S", "8g", 0, 0.5, 0.0546], ["S", "8g", 0, 0.5, 0.1632]], "relaxed_in": "r²SCAN+rVV10", "starting_structure": "a calculated one from the Materials Project"}, "ground_state": {"method": "r²SCAN+rVV10", "program": "dft", "energy_above_hull_meV_per_atom": 14, "magnetic_order": "none"}, "notes_on_the_results": {"notes": ["Every transition is moved up by 0.50 eV, which makes the least direct gap 1.77 eV, as in HSE06. The band gap in HSE06 is 1.40 eV, and without phonons nothing is absorbed between the two.", "The transition across r²SCAN+rVV10's least direct gap, at Γ, is weak: its Kane energy 2|p|²/m is 0.22 eV, as a mean over polarisations (0.34 across c and 0.00 along c). Several states lie at each end, and the Kane energy is summed over those at one end. The first transition at that point whose mean Kane energy is 1 eV or more lies 0.29 eV higher.", "Some polarisation reaches 1 per μm at 1.97 eV, and at 2.23 eV all of them do, a spread of 0.26 eV. By axis, it is first reached at 1.97 eV across c and 2.23 eV along c.", "Up to 9 eV, the mean ε₂, smoothed, has peaks of 8.3 at 4.5 eV, 6.1 at 6.3 eV and 6.5 at 7.7 eV.", "Light of 589 nm lies above the direct gap, so the index there is the real part of a complex one, which we haven't tested and which can change fast with the wavelength. The mean index rises by 0.2850 from 656 to 486 nm, for an Abbe number of 7.1, which doesn't count, since the crystal absorbs at or near those wavelengths.", "Sunlight (AM1.5G) offers 33.0 mA/cm² above the band gap of 1.40 eV, of which a film 500 nm thick on a mirror, with no reflection at its front, absorbs 15.4 by direct transitions. With only the radiative loss of a perfect absorber with that gap, a film's efficiency would be 15.3%. With so indirect a gap a real film also absorbs with a phonon's help, as silicon does, and could be far more efficient.", "Spin–orbit coupling, which is left out, narrows the least direct gap by 0.10 eV, and may move the onsets by as much.", "The remaining notes are on the crystal's structure and ground state.", "At its size, the gap in r²SCAN+rVV10 is typically 20 to 40% too narrow, by our tests, and can be under half the real one."]}, "run_times": {"this_property": ["HSE06 single point with band energies (22 atoms, 49 k-points, bands at 1 k-point): 65 s on 32 vCPUs (AMD EPYC).", "r²SCAN+rVV10 single point with independent-particle optics, 2 runs (22 atoms, 81 k-points): 33 s (1 k-point for the optics, 78 empty bands) and 5.1 min (147 empty bands) on 16 vCPUs (AMD EPYC).", "Together these used 2.1 vCPU-hours."]}}